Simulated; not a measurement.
{"formula": "BaAg8Zn4", "space_group": "I4/mmm", "property": "electric field gradients and quadrupole couplings", "method": {"name": "r²SCAN", "program": "dft", "known_error": "In our tests on 74 crystals, 83 quadrupole couplings of various elements lay typically 10% from the measured ones, and within 25% four times in five, though small ones can be far off."}, "notes": ["The gradients are for atoms at rest. Vzz is the tensor's principal value of largest size. A coupling is the size of eQVzz/h, for the isotope's tabulated quadrupole moment Q (Stone, IAEA, INDC(NDS)-0833, 2021). A site's number counts its element's sites in the structure's order."], "caution": "Some of these results are doubtful; see the notes after them.", "values": {"sites": {"Ba": {"Vzz_1e21_V_per_m2": 2.22, "asymmetry": 0.0, "isotope": "137Ba", "quadrupole_coupling_size_MHz": 12.6, "highest_NQR_line_MHz": 6.32}, "Ag1": {"Vzz_1e21_V_per_m2": 4.07, "asymmetry": 0.38}, "Ag2": {"Vzz_1e21_V_per_m2": -4.61, "asymmetry": 0.17}, "Zn": {"Vzz_1e21_V_per_m2": -1.88, "asymmetry": 0.66, "Vzz_axis": "at 33° to its shortest bond (to Zn)", "isotope": "67Zn", "quadrupole_coupling_size_MHz": 5.55, "highest_NQR_line_MHz": 1.55}}}, "structure": {"cell": {"a": 9.538, "c": 5.263}, "sites": [["Ba", "2a", 0, 0, 0], ["Ag", "8i", 0.3522, 0, 0], ["Ag", "8j", 0.2702, 0.5, 0], ["Zn", "8f", 0.25, 0.25, 0.25]], "relaxed_in": "r²SCAN", "starting_structure": "a calculated one from the Alexandria database"}, "ground_state": {"method": "r²SCAN", "program": "dft", "energy_above_hull_meV_per_atom": 27, "magnetic_order": "none"}, "notes_on_the_results": {"notes": ["At Zn, a coarser mesh of k-points changes the gradient by 14%.", "At Ba, Ag1 and Ag2, a coarser mesh of k-points may change the gradient by up to a quarter, or by 0.04 × 10²¹ V/m² where it is small."]}, "run_times": {"this_property": ["r²SCAN single point with electric field gradients (13 atoms, 768 k-points): 13 s on 16 vCPUs (AMD EPYC).", "r²SCAN single point with electric field gradients (13 atoms, 360 k-points): 29 s on 4 vCPUs (AMD EPYC).", "Together these used 5.4 vCPU-minutes."]}}